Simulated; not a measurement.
{"formula": "Pt2ZrAl", "space_group": "Pnma", "property": "electric field gradients and quadrupole couplings", "method": {"name": "r²SCAN", "program": "dft", "known_error": "These runs use's own PAW data, which differ from the ground state's."}, "notes": ["The gradients are for atoms at rest. Vzz is the tensor's principal value of largest size. A coupling is the size of eQVzz/h, for the isotope's tabulated quadrupole moment Q (Stone, IAEA, INDC(NDS)-0833, 2021).", "Spin–orbit coupling is left out, which can move the gradients at and beside Pt. In our tests it moved some heavy elements' by next to nothing, and Bi's in Bi₂Se₃ by over half.", "We haven't compared a gradient at Pt with measurement, so the known error doesn't cover it."], "caution": "Some of these results are doubtful; see the notes after them.", "values": {"sites": {"Pt": {"Vzz_1e21_V_per_m2": -15.7, "asymmetry": 0.46, "Vzz_axis": "at 62° to its shortest bond (to Al)"}, "Zr": {"Vzz_1e21_V_per_m2": -6.42, "asymmetry": 0.2, "isotope": "91Zr", "quadrupole_coupling_size_MHz": 27.3, "highest_NQR_line_MHz": 8.12}, "Al": {"Vzz_1e21_V_per_m2": 1.45, "asymmetry": 0.44, "isotope": "27Al", "quadrupole_coupling_size_MHz": 5.14, "highest_NQR_line_MHz": 1.49}}}, "structure": {"cell": {"a": 7.075, "b": 6.995, "c": 5.429}, "sites": [["Pt", "8d", 0.194, 0.0487, 0.0806], ["Zr", "4c", 0.0393, 0.25, 0.6497], ["Al", "4c", 0.3958, 0.25, 0.3527]], "relaxed_in": "r²SCAN", "starting_structure": "a calculated one from the Alexandria database"}, "ground_state": {"method": "r²SCAN", "program": "dft", "energy_above_hull_meV_per_atom": 102, "magnetic_order": "none"}, "notes_on_the_results": {"notes": ["By Löwdin's projections in the DFT code, Pt's d orbitals hold 8.98 electrons, and dxy + dx²−y² − (dxz + dyz)/2 − dz² is +0.05, with z along the axis of Vzz. These counts move charge from anions to cations, so they compare only between sites with like neighbours, and to about 0.03 electron. A positive imbalance makes Vzz more positive, but uneven p orbitals, which aren't counted, often outweigh it.", "The gradient at Pt is what is left of large parts that cancel.", "At Zr and Al, a coarser mesh of k-points may change the gradient by up to a quarter, or by 0.04 × 10²¹ V/m² where it is small.", "The remaining notes are on the crystal's structure and ground state.", "The crystal lies 102 meV per atom above another structure of this formula, one from our own calculations in space group P6_3/mmc."]}, "run_times": {"this_property": ["r²SCAN single point with electric field gradients (16 atoms, 756 k-points): 1.8 min on 4 vCPUs (Intel Xeon).", "r²SCAN single point with electric field gradients on a coarser k-mesh as a check (16 atoms, 350 k-points): 1.7 min on 4 vCPUs (Intel Xeon).", "r²SCAN single point (16 atoms, 350 k-points): 31 s on 16 vCPUs (Intel Xeon).", "Together these used 22 vCPU-minutes."]}}